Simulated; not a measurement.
{"formula": "Y8InSe4", "space_group": "I4/m", "property": "optical response and colour of a metal", "method": {"name": "r²SCAN+rVV10", "program": "dft", "known_error": "In our tests on 21 metals, its reflectance near 633 nm missed the measured one by 4 percentage points in the median, but by 19 to 28 in copper, TiN and AuAl₂, and in an earlier test by 38 in VN."}, "notes": ["The spectrum is that of independent particles, without local fields or spin–orbit coupling. The free electrons' damping isn't calculated, but taken as 0.1 eV. The transitions between bands are smeared by 0.1 eV, and their lifetimes, which would smooth peaks and dips, are left out.", "A reflectance is a flat surface's at normal incidence, and the colour is that of its mirror reflection in daylight. They and ε are means over polarisations. The film is free-standing and has that mean ε, and the sunlight is AM1.5G. The sphere is far smaller than the wavelength, and a value for a range is a mean over photon energy.", "The lowest plasmon is taken as the first energy at which ε₁ rises through zero with an ε₂ under 2, or under 5 if that zero is sharp. The strongest peak of energy loss can lie far higher. Over 8 eV ε₁ often grazes zero, so the plasmon can be many eV wide, and another zero could have counted. Its energy hasn't been tested against measurement."], "values": {"unscreened_plasma_energy_of_free_electrons_eV": 1.92, "least_unscreened_plasma_energy_over_polarisations_eV": 1.83, "polarisation_of_plasmon_and_onset": "along c", "lowest_plasmon_eV": 14.32, "interband_onset_eV": null, "reflectance_percent": {"450 nm": 38, "550 nm": 42, "633 nm": 45, "650 nm": 45}, "permittivity_at_633_nm": {"ε1": 0.44, "ε2": 12}, "interband_ε2": {"0.5 eV": 41, "0.75 eV": 39, "1 eV": 28, "1.25 eV": 21, "1.5 eV": 16, "2 eV": 12, "3 eV": 7.0, "5 eV": 5.6}, "colour_CIELAB": {"L*": 71, "a*": 2, "b*": 6, "C*": 6}, "sunlight_absorbed_by_an_opaque_piece_percent": 52, "daylight_through_a_10_nm_film_percent": 41, "width_of_hyperbolic_range_eV": 0.0, "absorption_of_a_small_sphere_in_water_um2_per_um3": {"400 to 700 nm": 24, "700 to 1350 nm": 7.9}, "mean_interband_ε2_from_800_to_2500_nm": 29}, "structure": {"cell": {"a": 13.343, "c": 3.971}, "sites": [["Y", "8h", 0.0472, 0.3432, 0], ["Y", "8h", 0.3428, 0.3807, 0], ["In", "2a", 0, 0, 0], ["Se", "8h", 0.1592, 0.6957, 0]], "relaxed_in": "r²SCAN+rVV10", "starting_structure": "a calculated one from the Alexandria database"}, "ground_state": {"method": "r²SCAN+rVV10", "program": "dft", "energy_above_hull_meV_per_atom": 97, "magnetic_order": "none"}, "notes_on_the_results": {"notes": ["The free electrons' plasma energy is 1.92 eV (1.8 across c and 2.1 along c). The plasmon is given for light polarised along c, where the crystal conducts best. That polarisation's ε₁ first rises through zero at 0.34 eV, but with an ε₂ of 27 that is too damped to count as a plasmon. The lowest zero that is sharp, or has little loss, is the plasmon at 14.32 eV.", "Up to 8 eV, the mean ε₂ of the transitions between bands has a local peak of 42 at 0.6 eV. For light polarised along c, the ε₂ of the transitions between bands is already over 1 at 0.3 eV, the lowest energy that is looked at, so no onset is given. A clear window, in which it stays under 1 just above the plasmon, is looked for only where the plasmon lies under 5 eV.", "At 633 nm, depending on the polarisation, it reflects 46% across c and 43% along c, a contrast of 3 points.", "The absorption of a small sphere of it in water has no strong, clear peak between 0.5 and 5 eV, but rises to 56 μm² per μm³ by 5 eV. The sphere's plasmon needs ε₁ near −3.5 and a small ε₂.", "From 1.62 eV to 2.64 eV, ε₁ is negative for one polarisation and positive for another, and that is the widest of several such stretches. But to count as hyperbolic it has to be larger in size than ε₂ in both, and no such range is 0.05 eV wide. Within that stretch it comes nearest at 2.25 eV, where ε is −1.2 + 10i across c and 1.1 + 8.4i along c."]}, "run_times": {"this_property": ["r²SCAN+rVV10 single point with independent-particle optics (13 atoms, 192 k-points, 221 bands, k·p interpolation between the k-points): 39 s on 16 vCPUs (AMD EPYC)."]}}